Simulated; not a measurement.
{"material": "amorphous HfO₂", "defect": "In in place of Hf", "method": "These results are calculated by density functional theory, in the hybrid HSE06 unless a key names another functional. The film is modelled by 6 periodic cells, with no surface, which were chosen from 12 for a low energy and a wide gap. First the learned potential PET-MAD-S 1.6 quenched them from the melt at about 70 K/ps, with springs to keep hot anions from pairing. r²SCAN then aged each by keeping whichever of over 100 local disturbances lowered it, and r²SCAN+rVV10 relaxed it to zero stress. Plain r²SCAN then relaxed its atoms once more. Each site is a random Hf atom of a cell. The film only relaxes about the defect, and isn't melted or annealed with it, so an impurity that was there during growth may be bonded otherwise. Our plane-wave PAW DFT code relaxed each charge at fixed volume and spin, first in r²SCAN (500 eV) from distorted starts and from the neighbouring charges' structures, and then in HSE06 (450 eV) from the best of those, at Γ. Spin–orbit coupling and zero-point motion are left out. Charged cells have Kumagai and Oba's correction, and vertical levels that of Gake et al., both in our own code, with the film's dielectric constants from perturbation theory in r²SCAN, at Γ in one to three of its cells.", "known_error": "In our tests, mostly on vacancies, H and main-group guests in oxides and nitrides, a site's thermodynamic level in HSE06 moved by 0.05 eV in VASP at the same structures (root mean square), by 0.2 in a cell four times as large, and by 0.2 with 60% more starts, which moved a mean of six sites by 0.1. Most hardly moved, and a few by 1 eV or more. Those starts moved HSE06's vertical levels by 0.4 eV, and formation energies in both HSE06 and r²SCAN by 0.2, apart from two sites in Si₃N₄. Where we compared them, HSE06's gaps of such cells lay from about 1.5 eV under measured ones (SiO₂ and AlN) to about 1 over (Nb₂O₅), so whether a level near an edge is in a real film's gap isn't settled.", "check_against_measurements": "In HSE06, eleven vertical levels in amorphous oxides were 0.9 eV from measured absorption, photoemission and detrapping energies (root mean square), which misses our bar of 0.6, though an absorption also has the attraction that these leave out. The error in a change was 1.2 eV, against 2.1 for predicting none. HSE06's thermodynamic levels in two silicate glasses failed against redox potentials in melts: under 80% of pairs were in order, and changes were worse than predicting none. A melt compensates each charge and these cells don't, and the errors follow the defect's charge, by about 1 eV for each unit.", "definitions": "A level is the Fermi level at which two relaxed charges are equal in energy, whatever barrier lies between them. A vertical level keeps the atoms of its first charge, and has no attraction between electron and hole. Each method's edges are its own highest filled and lowest empty levels of the same cell with nothing added. They can be tail states, and they and the film's own traps can lie on the miscoordinated atoms that a fast quench leaves. U is the level at which a charge gains an electron less that at which it loses one. It is given only at sites where every carrier is on or beside the defect, and the spin on the In changes in both steps with no bond between anions made or broken, so its mean needn't be the difference of the mean levels. A carrier counts as spread if under about half of it lies in a sphere of 15 atoms' volume. So small a cell can't hold a shallow, hydrogen-like state. A state with no unpaired electron is spin-restricted. Each method has its own state of each charge, which is the lowest that it found, except that one with a spread carrier has to be 0.7 eV lower to count, and one with a carrier trapped elsewhere 0.5 eV. Charges that weren't tried can be lower, as the film itself can trap further carriers. A bond is any contact within 0.45 Å of the covalent radii's sum that no third atom bridges at over 80°. Formation energies have the Fermi level at the method's own valence edge, and exchange atoms with tetragonal In and hcp Hf. They leave out what the glass itself gained, where undoing the defect shows a gain. If the In held all the change, its formal valence would be the charge plus 4. An atom's spin or share is that in its Voronoi cell.", "charges_tried": ["0", "−1", "−2", "−3"], "site": "4 of 6", "place_angstrom": [8.8, 4.62, 2.67], "bonds_of_the_Hf_that_was_there_in_r2scan": "O at 2.08, O at 2.08, O at 2.09, O at 2.11, O at 2.20, O at 2.24, O at 2.29 Å", "the_host_cells_atoms_by_number_of_bonds_in_r2scan": {"Hf": {"5": 1, "6": 12, "7": 23}, "O": {"2": 1, "3": 48, "4": 23}}, "structure_before_relaxing_made_from_the_r2scan_host": {"lattice_angstrom": [[10.731, 0.354, -0.204], [0.352, 11.184, -0.263], [-0.196, -0.263, 11.079]], "positions_angstrom": {"Hf1": [8.15, 4.39, 10.36], "Hf2": [6.52, 8.17, 0.96], "Hf3": [5.05, 9.75, 4.28], "Hf4": [5.68, 4.62, 1.51], "Hf5": [9.13, 2.59, 6.93], "Hf6": [9.93, 0.0, 9.22], "Hf7": [9.82, 0.9, 3.98], "Hf8": [9.76, 9.43, 1.29], "Hf9": [4.0, 7.22, 2.78], "Hf10": [4.37, 0.43, 7.4], "Hf11": [1.1, 4.89, 3.71], "Hf12": [6.21, 9.71, 9.57], "Hf13": [2.88, 9.16, 7.96], "Hf14": [6.88, 1.65, 9.15], "Hf15": [0.75, 5.02, 8.54], "Hf16": [2.84, 2.95, 1.49], "Hf17": [4.22, 3.53, 9.6], "Hf18": [8.93, 1.56, 1.19], "Hf19": [5.09, 0.73, 1.25], "Hf20": [7.72, 10.66, 6.11], "Hf21": [0.79, 6.07, 0.69], "Hf22": [3.02, 6.62, 5.92], "Hf23": [1.5, 8.84, 3.81], "Hf24": [3.48, 6.77, 10.52], "Hf25": [1.32, 0.41, 6.57], "Hf26": [8.81, 7.66, 9.38], "Hf27": [3.44, 3.35, 5.3], "Hf28": [8.58, 8.11, 4.08], "Hf29": [6.67, 1.88, 3.67], "Hf30": [6.2, 4.93, 4.94], "Hf31": [9.03, 5.56, 6.01], "Hf32": [1.25, 0.03, 1.23], "Hf33": [10.7, 8.42, 6.75], "Hf34": [1.67, 1.64, 9.66], "Hf35": [5.88, 6.75, 8.15], "O36": [5.63, 9.95, 0.49], "O37": [5.1, 6.67, 1.01], "O38": [7.47, 6.11, 9.5], "O39": [10.81, 1.42, 2.28], "O40": [2.19, 3.48, 8.79], "O41": [7.95, 0.95, 5.09], "O42": [9.07, 11.05, 2.36], "O43": [10.54, 1.93, 5.62], "O44": [8.76, 2.49, 3.21], "O45": [7.03, 6.04, 6.59], "O46": [2.13, 6.72, 3.82], "O47": [0.91, 9.97, 7.49], "O48": [4.83, 2.74, 2.04], "O49": [7.5, 5.55, 1.09], "O50": [7.88, 6.13, 4.14], "O51": [3.53, 10.28, 5.97], "O52": [2.49, 0.38, 8.3], "O53": [5.38, 7.78, 9.98], "O54": [5.5, 0.1, 5.78], "O55": [1.67, 4.58, 1.75], "O56": [1.22, 2.21, 0.44], "O57": [6.34, -0.13, 8.14], "O58": [2.55, 7.16, 1.2], "O59": [5.06, 2.26, 8.2], "O60": [8.18, 8.28, 2.1], "O61": [4.12, 7.58, 7.42], "O62": [6.98, 1.55, 1.65], "O63": [10.22, 4.3, 7.11], "O64": [2.44, 3.2, 3.6], "O65": [2.91, 1.73, 6.24], "O66": [9.73, 9.28, 8.5], "O67": [1.78, 5.71, 10.11], "O68": [10.23, 11.03, 0.0], "O69": [3.05, 0.75, 1.72], "O70": [9.72, 6.76, 7.74], "O71": [7.91, 3.78, 5.74], "O72": [10.1, 5.19, 10.02], "O73": [3.5, 1.85, 10.62], "O74": [8.49, 0.78, 7.7], "O75": [9.36, 9.54, 5.64], "O76": [4.84, 5.41, 3.28], "O77": [4.58, 10.01, 8.48], "O78": [1.73, 8.3, 5.84], "O79": [1.09, 10.66, 4.57], "O80": [3.34, 9.27, 3.18], "O81": [6.86, 3.97, 3.11], "O82": [3.91, 4.5, 0.41], "O83": [5.89, 0.49, 10.49], "O84": [5.64, 8.46, 2.71], "O85": [1.08, 9.51, 1.84], "O86": [5.39, 2.95, 4.89], "O87": [10.1, 4.61, 4.29], "O88": [6.19, 3.38, 10.49], "O89": [7.15, 8.39, 8.21], "O90": [10.33, 7.99, -0.09], "O91": [2.65, 8.36, 9.71], "O92": [4.42, 7.64, 4.81], "O93": [6.98, 9.12, 4.89], "O94": [10.78, 1.75, 8.21], "O95": [1.06, -0.29, 10.27], "O96": [4.49, 5.06, 6.08], "O97": [8.91, 12.51, 9.95], "O98": [8.02, 9.16, -0.31], "O99": [4.52, 5.47, 9.13], "O100": [-0.42, 8.39, 3.39], "O101": [1.52, 6.6, 7.56], "O102": [5.43, 0.21, 3.24], "O103": [2.0, 4.79, 5.6], "O104": [8.94, 3.34, 11.97], "O105": [10.29, 6.02, 2.15], "O106": [8.04, 3.32, 8.59], "O107": [10.03, 7.14, 5.25], "In108": [8.8, 4.62, 2.67]}}, "gap_in_hse06_ev": 5.55, "gap_in_r2scan_ev": 4.42, "levels": [{"charges": "0/−1", "above_valence_edge_in_hse06_ev": 0.97, "below_conduction_edge_in_hse06_ev": 4.58, "above_valence_edge_in_r2scan_ev": 0.37, "notes_on_hse06": ["Here the spin changes on the atoms beside the In, and hardly on the In itself."]}, {"charges": "−1/−2", "above_valence_edge_in_hse06_ev": 4.57, "below_conduction_edge_in_hse06_ev": 0.98, "above_valence_edge_in_r2scan_ev": 3.72}, {"charges": "−2/−3", "above_valence_edge_in_hse06_ev": 3.67, "below_conduction_edge_in_hse06_ev": 1.88, "above_valence_edge_in_r2scan_ev": 2.88}, {"charges": "−1/−3", "above_valence_edge_in_hse06_ev": 4.12, "below_conduction_edge_in_hse06_ev": 1.43, "above_valence_edge_in_r2scan_ev": 3.3}], "vertical_levels": [{"from_charge": "0", "to_charge": "−1", "above_valence_edge_in_hse06_ev": 3.4, "below_conduction_edge_in_hse06_ev": 2.15}, {"from_charge": "−2", "to_charge": "−1", "above_valence_edge_in_hse06_ev": 3.08, "below_conduction_edge_in_hse06_ev": 2.47}, {"from_charge": "−2", "to_charge": "−3", "above_valence_edge_in_hse06_ev": 5.46, "below_conduction_edge_in_hse06_ev": 0.09}, {"from_charge": "−3", "to_charge": "−2", "above_valence_edge_in_hse06_ev": 2.3, "below_conduction_edge_in_hse06_ev": 3.25}], "u_by_charge_in_hse06_ev": {"−2": -0.9}, "states_in_hse06": [{"charge": "0", "unpaired_electrons": 1, "carriers": "on or beside the defect", "lowest_of_the_charges_tried_at_fermi_levels": "below 0.97 eV", "formation_energy_in_r2scan_ev": 7.47, "bonds_of_the_added_In": "O at 2.06, O at 2.08, O at 2.13, O at 2.18, O at 2.24 Å", "atoms_with_most_spin": [{"atom": "O44", "spin": 0.74, "from_the_added_atom_angstrom": 2.2, "bonds": "Hf at 2.20, Hf at 2.21, In at 2.24 Å"}, {"atom": "O39", "spin": 0.21, "from_the_added_atom_angstrom": 3.8, "bonds": "Hf at 2.03, Hf at 2.18, Hf at 2.19 Å"}], "other_minima": [{"uncorrected_energy_over_this_in_hse06_ev": 0.05, "unpaired_electrons": 1}, {"uncorrected_energy_over_this_in_hse06_ev": 0.84, "unpaired_electrons": 1, "carriers": "some trapped elsewhere in the film"}], "unpaired_electrons_tried_in_either_method": [1], "starts": {"HSE06": 4, "r²SCAN": 12}, "largest_force_ev_per_angstrom": 0.036, "relaxed_positions_of_atoms_that_moved_over_0.15_angstrom": {"Hf4": [5.76, 4.44, 1.6], "Hf5": [9.3, 2.63, 6.94], "Hf7": [9.7, 0.23, 4.04], "Hf8": [9.8, 9.34, 1.18], "Hf9": [4.28, 7.16, 2.87], "Hf11": [1.18, 5.07, 3.68], "Hf13": [2.77, 9.24, 8.44], "Hf18": [8.84, 1.39, 1.19], "Hf21": [0.95, 6.18, 0.68], "Hf22": [3.06, 6.76, 6.01], "Hf23": [1.48, 8.47, 3.48], "Hf24": [3.63, 6.71, 10.63], "Hf25": [1.47, 0.14, 6.26], "Hf27": [3.32, 3.46, 5.41], "Hf28": [8.26, 8.08, 3.87], "Hf29": [6.26, 1.67, 3.84], "Hf33": [10.67, 8.55, 6.61], "O37": [5.29, 6.62, 1.06], "O39": [10.71, 1.08, 2.3], "O41": [7.84, 0.9, 4.88], "O42": [8.84, 10.9, 2.09], "O43": [10.48, 1.52, 5.67], "O44": [9.18, 2.21, 3.21], "O46": [2.58, 6.56, 3.9], "O47": [1.06, 9.91, 7.39], "O48": [4.73, 2.66, 2.14], "O49": [7.58, 5.31, 1.14], "O50": [7.71, 6.13, 4.21], "O51": [3.67, 10.22, 5.9], "O52": [2.43, 0.48, 8.14], "O54": [5.51, 0.3, 5.69], "O55": [1.26, 4.44, 1.69], "O56": [1.18, 2.03, 0.43], "O58": [2.78, 7.0, 1.32], "O60": [8.39, 7.95, 1.86], "O61": [4.06, 7.69, 7.61], "O62": [6.89, 1.55, 1.8], "O63": [10.33, 4.38, 7.03], "O64": [2.51, 3.42, 3.6], "O65": [2.88, 1.68, 6.06], "O66": [9.66, 9.37, 8.36], "O74": [8.38, 0.93, 7.67], "O75": [9.57, 10.08, 5.62], "O76": [5.06, 5.33, 3.33], "O77": [4.48, 10.17, 8.64], "O78": [1.5, 8.08, 5.5], "O79": [1.28, 10.43, 4.3], "O80": [3.44, 9.07, 3.16], "O81": [6.92, 3.67, 3.29], "O84": [6.02, 8.38, 2.82], "O85": [1.11, 9.3, 1.63], "O86": [5.25, 2.97, 5.04], "O87": [10.11, 4.95, 4.15], "O90": [10.36, 7.93, -0.27], "O91": [2.74, 8.41, 10.15], "O92": [4.62, 7.67, 4.93], "O94": [10.6, 1.87, 8.47], "O95": [1.14, -0.43, 10.12], "O97": [8.76, 12.31, 9.95], "O100": [-0.65, 8.88, 3.5], "O101": [1.52, 6.91, 7.68], "O102": [5.2, 0.07, 3.2], "O103": [1.91, 4.93, 5.72], "O104": [8.98, 3.15, 11.88], "O105": [11.15, 7.07, 2.4], "O107": [9.61, 7.44, 5.25], "In108": [8.79, 4.35, 2.68]}}, {"charge": "−1", "unpaired_electrons": 0, "lowest_of_the_charges_tried_at_fermi_levels": "above 0.97 eV and below 4.12 eV", "formation_energy_in_r2scan_ev": 7.84, "correction_included_in_hse06_ev": 0.22, "bonds_of_the_added_In": "O at 2.03, O at 2.06, O at 2.11, O at 2.20, O at 2.23 Å", "other_minima": [{"uncorrected_energy_over_this_in_hse06_ev": 0.27, "unpaired_electrons": 0}], "unpaired_electrons_tried_in_either_method": [0], "starts": {"HSE06": 2, "r²SCAN": 11}, "largest_force_ev_per_angstrom": 0.018, "relaxed_positions_of_atoms_that_moved_over_0.15_angstrom": {"Hf7": [9.77, 0.45, 3.92], "Hf9": [4.21, 7.19, 2.86], "Hf11": [1.16, 5.06, 3.69], "Hf13": [2.81, 9.26, 8.33], "Hf21": [0.93, 6.23, 0.71], "Hf23": [1.45, 8.52, 3.56], "Hf24": [3.62, 6.7, 10.6], "Hf25": [1.47, 0.16, 6.27], "O37": [5.28, 6.63, 1.05], "O39": [10.76, 1.15, 2.24], "O41": [7.92, 0.68, 4.99], "O42": [8.84, 10.97, 2.05], "O43": [10.47, 1.55, 5.64], "O44": [8.79, 2.2, 3.24], "O45": [7.04, 5.94, 6.71], "O46": [2.51, 6.62, 3.9], "O49": [7.61, 5.38, 1.08], "O50": [7.79, 6.21, 4.3], "O52": [2.42, 0.48, 8.15], "O55": [1.25, 4.49, 1.68], "O56": [1.17, 2.04, 0.41], "O58": [2.76, 7.05, 1.3], "O60": [8.32, 8.12, 2.07], "O61": [4.06, 7.7, 7.56], "O62": [6.91, 1.69, 1.65], "O64": [2.5, 3.39, 3.51], "O65": [2.92, 1.68, 6.04], "O68": [10.35, 10.97, -0.1], "O75": [9.28, 9.48, 5.76], "O77": [4.49, 10.18, 8.65], "O78": [1.62, 8.18, 5.61], "O79": [1.29, 10.52, 4.3], "O85": [1.1, 9.31, 1.66], "O87": [10.12, 4.78, 4.11], "O91": [2.72, 8.37, 10.01], "O92": [4.6, 7.66, 4.91], "O94": [10.59, 1.86, 8.44], "O95": [1.16, -0.41, 10.13], "O97": [8.75, 12.26, 9.93], "O100": [-0.62, 9.04, 3.57], "O104": [9.02, 3.18, 11.83], "O105": [11.09, 7.11, 2.43], "In108": [8.82, 4.32, 2.63]}}, {"charge": "−2", "unpaired_electrons": 1, "carriers": "on or beside the defect", "formation_energy_in_r2scan_ev": 11.56, "correction_included_in_hse06_ev": 0.6, "bonds_of_the_added_In": "O at 2.12, O at 2.22, O at 2.24, O at 2.32, O at 2.48 Å", "atoms_with_most_spin": [{"atom": "In108", "spin": 0.45}, {"atom": "O87", "spin": 0.15, "from_the_added_atom_angstrom": 2.2, "bonds": "Hf at 1.97, Hf at 2.12, In at 2.22 Å"}], "other_minima": [{"uncorrected_energy_over_this_in_hse06_ev": 0.12, "unpaired_electrons": 1}], "unpaired_electrons_tried_in_either_method": [1], "starts": {"HSE06": 2, "r²SCAN": 19}, "largest_force_ev_per_angstrom": 0.047, "relaxed_positions_of_atoms_that_moved_over_0.15_angstrom": {"Hf7": [9.76, 0.47, 3.91], "Hf9": [4.18, 7.2, 2.85], "Hf13": [2.81, 9.25, 8.28], "Hf21": [0.89, 6.22, 0.74], "Hf23": [1.44, 8.52, 3.57], "Hf25": [1.47, 0.18, 6.26], "O39": [10.75, 1.16, 2.24], "O41": [7.9, 0.71, 4.98], "O42": [8.83, 10.97, 2.05], "O43": [10.46, 1.56, 5.64], "O44": [8.79, 2.22, 3.21], "O46": [2.49, 6.6, 3.91], "O49": [7.47, 5.51, 0.9], "O50": [7.81, 6.24, 4.31], "O52": [2.39, 0.52, 8.14], "O55": [1.3, 4.5, 1.69], "O56": [1.16, 2.05, 0.43], "O58": [2.71, 7.08, 1.29], "O60": [8.32, 8.13, 2.08], "O61": [4.06, 7.71, 7.54], "O64": [2.49, 3.39, 3.52], "O65": [2.93, 1.68, 6.02], "O68": [10.35, 10.98, -0.09], "O73": [3.37, 1.97, 10.6], "O75": [9.27, 9.49, 5.77], "O76": [4.99, 5.38, 3.3], "O77": [4.47, 10.17, 8.64], "O78": [1.63, 8.19, 5.61], "O79": [1.28, 10.53, 4.29], "O83": [5.7, 0.54, 10.52], "O85": [1.09, 9.32, 1.67], "O87": [10.2, 4.71, 4.39], "O91": [2.7, 8.39, 9.98], "O92": [4.58, 7.67, 4.91], "O94": [10.54, 1.87, 8.48], "O95": [1.14, -0.39, 10.12], "O97": [8.65, 12.12, 9.92], "O100": [-0.62, 9.06, 3.58], "O104": [8.88, 3.13, 11.68], "O105": [11.1, 7.14, 2.45], "In108": [8.94, 4.44, 2.58]}}, {"charge": "−3", "unpaired_electrons": 0, "carriers": "on or beside the defect", "lowest_of_the_charges_tried_at_fermi_levels": "above 4.12 eV", "formation_energy_in_r2scan_ev": 14.44, "correction_included_in_hse06_ev": 0.95, "bonds_of_the_added_In": "O at 2.16, O at 2.21, O at 2.31 Å", "other_minima": [{"uncorrected_energy_over_this_in_hse06_ev": 0.26, "unpaired_electrons": 0}], "unpaired_electrons_tried_in_either_method": [0, 2], "starts": {"HSE06": 2, "r²SCAN": 32}, "largest_force_ev_per_angstrom": 0.032, "relaxed_positions_of_atoms_that_moved_over_0.15_angstrom": {"Hf6": [9.79, -0.09, 9.19], "Hf7": [9.75, 0.41, 3.98], "Hf9": [4.2, 7.21, 2.85], "Hf11": [1.15, 5.06, 3.72], "Hf12": [6.43, 9.92, 9.65], "Hf13": [2.87, 9.35, 8.38], "Hf14": [6.88, 1.68, 9.33], "Hf21": [0.95, 6.24, 0.73], "Hf23": [1.45, 8.52, 3.55], "Hf24": [3.64, 6.7, 10.58], "Hf25": [1.48, 0.17, 6.3], "O36": [5.87, 10.03, 0.53], "O38": [7.5, 6.06, 9.33], "O39": [10.75, 1.17, 2.34], "O41": [7.88, 0.7, 5.02], "O42": [8.81, 10.95, 2.02], "O43": [10.45, 1.53, 5.66], "O44": [8.76, 2.13, 3.29], "O46": [2.51, 6.61, 3.9], "O47": [1.02, 9.93, 7.39], "O49": [7.48, 5.46, 0.81], "O50": [7.8, 6.27, 4.3], "O52": [2.42, 0.49, 8.2], "O55": [1.33, 4.52, 1.69], "O56": [1.1, 2.07, 0.47], "O57": [6.22, 0.02, 8.12], "O58": [2.74, 7.1, 1.29], "O60": [8.32, 8.11, 2.1], "O61": [4.06, 7.73, 7.56], "O62": [6.9, 1.68, 1.67], "O64": [2.5, 3.4, 3.53], "O65": [2.9, 1.72, 6.07], "O66": [9.96, 9.15, 8.51], "O68": [10.34, 11.17, -0.07], "O73": [3.28, 2.04, 10.61], "O75": [9.28, 9.51, 5.8], "O76": [5.01, 5.4, 3.29], "O77": [4.6, 10.17, 8.66], "O78": [1.62, 8.18, 5.58], "O79": [1.28, 10.51, 4.33], "O83": [5.53, 0.69, 10.5], "O85": [1.05, 9.35, 1.65], "O87": [10.17, 4.78, 4.26], "O88": [6.03, 3.43, 10.46], "O91": [2.77, 8.39, 10.03], "O92": [4.59, 7.71, 4.91], "O94": [10.49, 1.86, 8.52], "O95": [1.16, -0.42, 10.16], "O97": [8.19, 11.09, 9.68], "O98": [8.1, 9.0, -0.29], "O100": [-0.63, 9.05, 3.58], "O104": [8.42, 2.32, 10.67], "O105": [11.1, 7.13, 2.45], "O106": [7.89, 3.3, 8.44], "In108": [9.07, 4.26, 2.48]}}]}